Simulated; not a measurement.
{"material": "amorphous Hf₈₀Ti₂₀ oxide", "nominal_atomic_percent": {"Hf": 26.67, "O": 66.67, "Ti": 6.67}, "how_its_cells_were_made": "The learned potential PET-MAD-S 1.6 cooled 6 melts of about 102 atoms (starting temperature 4200 to 4500 K) at 93 to 98 K/ps, with its pressure corrected to DFT's, to 45% of their starting temperature, and then to 300 K in a few ps. VASP, in r²SCAN+rVV10 without spin, then relaxed each glass's atoms and volume at 0 K. Springs kept the hot anions from pairing. So fast a quench leaves more disorder than a real glass has, and the composition may really crystallise or unmix.", "cells": 6, "density": {"method": "The volume that VASP's r²SCAN+rVV10 gave after the learned potential's quench.", "known_error": "It was 4% from the measured density (root mean square) in 45 oxide glasses and dense films.", "g_per_cm3": 8.43}, "thermal_conductivity": {"method": "Calculated by the harmonic theory of Allen and Feldman, in r²SCAN+rVV10 without spin, by our plane-wave PAW DFT code. That relaxed each cell's atoms again at its volume, to 0.003 eV/Å, and found its force constants by perturbation theory, at 500 eV and Γ. They were interpolated to 4×4×4 wavevectors, with the long-ranged forces of the Born charges. A mode's diffusivity sums its couplings to the others by the heat flux, and we gave that sum's delta function a Gaussian's standard deviation of 1.1 to 1.2 meV, which is four spacings of the lower half of the modes. The modes have Bose–Einstein statistics, and the structure is frozen at every temperature. Anharmonicity, the long free paths of sound waves, any electrons' heat and a film's interfaces are left out.", "known_error": "It usually reads low, and it failed its check on films. For about 55 bulk oxide glasses at room temperature, it gave a median 0.8 of the measured value, and 0.65 to 1.1 for eight in ten. About a quarter of those were measured as diffusivities, which we multiplied by our own heat capacities. For 19 oxide and nitride films the median was 0.8 too, but that range was 0.5 to 1.6, and it predicted the changes between one laboratory's films no better than assuming none. In–Zn and In–Ga–Zn oxides read 0.45 to 0.75, and no oxide of Hf or Zr could be checked. Other temperatures are nearly unchecked, and the cold values can be much lower still, as Si₃N₄'s was at 100 K.", "numerical_tests": "In tests on three to fourteen oxide cells each, other k-points, a higher cutoff or HSE06 moved the value at 300 K by under 2%. Twice the atoms moved Al₂O₃'s by 2%, and SiO₂'s by −1 ± 8%. VASP's force constants, with our own sum, agreed within 3% in two cells.", "cautions": ["Some of these results are doubtful; see the notes after them."], "at_300_k_w_per_m_k": 0.855, "its_standard_error_over_the_cells": 0.01, "by_cell_at_300_k_w_per_m_k": {"1": 0.899, "2": 0.856, "3": 0.827, "4": 0.813, "5": 0.858, "6": 0.878}, "thermal_diffusivity_at_300_k_mm2_per_s": 0.332, "by_temperature_w_per_m_k": {"100 K": 0.404, "150 K": 0.567, "200 K": 0.693, "250 K": 0.787, "300 K": 0.855, "400 K": 0.942, "500 K": 0.99, "600 K": 1.02}, "notes_on_the_results": {"cautions": ["In cell 6, some interpolated modes away from Γ are imaginary, and are left out."]}}, "minimum_thermal_conductivity": {"method": "Cahill and Pohl's formula, for comparison, with the speeds of sound from Voigt's averages of VASP's r²SCAN+rVV10 elastic constants. For those a learned potential proposed how the ions follow a strain.", "known_error": "For about 75 oxides and nitrides, the value at 300 K was a median 1.0 times the measured one, and 0.7 to 1.6 for eight in ten. Such cells' Young's moduli average about a fifth under the measured ones, so the speeds are probably a tenth low.", "longitudinal_and_transverse_speeds_km_per_s": [4.86, 2.49], "at_300_k_w_per_m_k": 0.93, "at_high_temperature_w_per_m_k": 1.0}, "thermodynamics": {"method": "Our harmonic sums over the same r²SCAN+rVV10 modes of our DFT code, at constant volume.", "known_error": "They weren't checked against measurements. They leave out anharmonicity, expansion, the glass transition and the configurational entropy.", "heat_capacity_j_per_g_k": {"100 K": 0.126, "150 K": 0.189, "200 K": 0.24, "250 K": 0.278, "300 K": 0.305, "400 K": 0.341, "500 K": 0.362, "600 K": 0.374}, "vibrational_entropy_at_300_k_j_per_k_and_mole_of_atoms": 19.8, "zero_point_energy_mev_per_atom": 68.9}, "vibrations": {"method": "Our sums over the same harmonic r²SCAN+rVV10 modes and Allen–Feldman diffusivities of our DFT code, with the cells pooled. A participation ratio is 1 where all atoms share a mode's energy equally.", "known_error": "They weren't checked against measurements. In four cells of various glasses, VASP's wavenumbers agreed within about 5 cm⁻¹ (root mean square). So small a cell describes the lowest band poorly, and overstates a localised mode's participation ratio.", "columns": ["per cent of the modes", "their mean diffusivity in mm²/s", "per cent of the conductivity at 300 K", "their mean participation ratio at Γ", "per cent of the infrared intensity at Γ, by the Born charges of every cell"], "by_wavenumber_per_cm": {"0 to 50": [1.6, 0.874, 5.8, 0.18, 0.1], "50 to 100": [8.0, 0.451, 14.2, 0.22, 0.9], "100 to 150": [9.6, 0.374, 13.9, 0.25, 1.6], "150 to 200": [8.5, 0.326, 10.4, 0.32, 3.7], "200 to 250": [7.9, 0.264, 7.6, 0.37, 6.4], "250 to 300": [7.5, 0.273, 7.1, 0.37, 11.5], "300 to 350": [7.1, 0.303, 7.0, 0.37, 11.0], "350 to 400": [6.8, 0.305, 6.4, 0.37, 11.7], "400 to 450": [7.1, 0.312, 6.3, 0.35, 11.9], "450 to 500": [7.3, 0.3, 5.8, 0.34, 11.2], "500 to 550": [6.5, 0.281, 4.4, 0.32, 8.3], "550 to 600": [5.3, 0.284, 3.3, 0.3, 6.9], "600 to 650": [4.5, 0.291, 2.6, 0.3, 5.0], "650 to 700": [3.1, 0.313, 1.7, 0.29, 3.4], "700 to 750": [3.4, 0.32, 1.7, 0.27, 1.7], "750 to 800": [3.0, 0.249, 1.1, 0.2, 1.8], "800 to 850": [2.0, 0.17, 0.4, 0.12, 1.5], "850 to 900": [0.7, 0.105, 0.1, 0.04, 1.0], "900 to 950": [0.2, 0.124, 0.0, 0.03, 0.4]}}, "dielectric_response": {"method": "Perturbation theory in r²SCAN+rVV10 by our DFT code, on a shifted 2×2×2 mesh, with the ions' part from the harmonic modes at Γ. One soft mode can dominate that part in a cell, so these are medians over every cell.", "known_error": "These weren't themselves checked against measurements. In 356 oxide cells both constants were a median 2% above those of a method in VASP, whose static constant erred by about 25% against measured oxides. That one was 1.6 to 1.8 times too high for five of nine films with much La or Zr, and only 0.4 to 0.6 of the four highest measured constants, those of Nb₂O₅, SrTa₂O₆, LaLuO₃ and a bismuth borate.", "electronic_dielectric_constant": 4.6, "static_dielectric_constant": 22.4, "mean_born_charges_e": {"Hf": 5.12, "O": -2.53, "Ti": 4.76}}, "run_times": ["r²SCAN+rVV10 relaxation, perturbation theory with a field and Allen–Feldman sums in our DFT code, 6 runs (99 to 102 atoms): 819 to 1,153 s each on 16 vCPUs (AMD EPYC)."]}